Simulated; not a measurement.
{"material": "Ruddlesden–Popper Sr₅Ti₄O₁₃ with 2 K for Sr and 2 Ta for Ti in 2 formula units, in the lowest arrangement found, stress-free", "wanted": "its permittivity, soft modes and gap, as a capacitor's dielectric", "series": ["Ruddlesden–Popper Sr₅Ti₄O₁₃ with n times 1 K for Sr and 1 Ta for Ti, in the lowest arrangement found, stress-free: the share changes"], "method": "Plane-wave PAW DFT in VASP 6.6.1 (a patched build, r10), at 0 K and without spin, in a neutral periodic cell, Sr₈K₂Ti₆Ta₂O₂₆. It has a cutoff of 600 eV, mostly the GW potentials, a correction for Pulay stress, and 16 k-points, moved a quarter of a step off Γ. The learned potential PET-MAD relaxed all 330 distinct arrangements of the added and missing atoms. It then searched for distortions from 222 shaken starts, and PBEsol relaxed its lowest 6 minima and went on from the lowest. The arrangements had two searches, of which the second and longer favoured symmetric ones, and replaced the first only if PBEsol put it 3 meV per formula unit lower. As the cell repeats, its added K and Ta atoms form endless sheets of sites under 4 Å apart. Each functional relaxed the atoms and the lattice itself, and went on downhill wherever a vibration at Γ was unstable, alone or with a strain, whose stiffness was taken from the learned potential. So only distortions with this cell's period were tried. Force constants are by central differences: along all 129 directions in PBEsol, and along the soft and polar ones (28 in r²SCAN+rVV10 and 29 in the LDA) in the others, with PBEsol's between the rest. Optical permittivities and Born charges are by perturbation theory, which VASP doesn't have for meta-GGAs. So each permittivity that is labelled r²SCAN+rVV10 has that functional's structure and forces, but PBEsol's optical part and Born charges on that structure. For fields of 1 MV/cm, the atoms are relaxed at fixed strain under the field's forces on their zero-field Born charges, with the symmetry that the field leaves. Gaps are on a finer mesh through Γ. A hybrid's is for the r²SCAN+rVV10 structure, as PBEsol's gap there plus the hybrid's change from it on a coarse mesh. The dielectric-dependent hybrid is PBE0 with its share of exact exchange set to 1 over PBEsol's mean optical permittivity there.", "definitions": "Permittivities are relative and at fixed strain, for one domain with classical ions at 0 K, and have no part from moving walls, hopping defects or carriers. a, b and c are the conventional axes of the ideal Ruddlesden–Popper structure, as this cell deforms them. Where it shears them, values along a, b and c are along the three perpendicular directions that lie nearest to them. A mean is a third of the trace. A numerical range is for every force constant being 0.1 eV/Å² stiffer or softer, and a permittivity is given as over a value where a direction that carries a dipole is too flat to resolve. The permittivity between two fields is the change in electric displacement over the change in field, each applied to the relaxed cell. An axis's soft mode is the lowest transverse vibration that gives at least a tenth of the ions' permittivity along it, or else the one that gives most. Where several give about a tenth, a slight change in the forces can change which that is. A negative frequency is an imaginary one. A polar distortion is one that allows a polarisation which the ions on their ideal sites wouldn't, and may be only a dopant's off-centring. Shifts are from the nearest ideal sites, less the anions' mean shift. Their polarisation has no part from the electrons, and includes that of the atoms that move around a dopant or vacancy, which isn't ferroelectricity. Space groups hold within 0.012 Å, and coordinations are Hoppe's effective ones. A cell's framework is the bonds of the cations on Ti's sites, up to 1.3 times each one's mean length. The cell counts as its phase while it keeps most of the ideal framework's bonds, gains few others, and keeps roughly its shape, so it may be tilted, distorted, or rebuilt around a dopant.", "known_errors": ["Against measurements, where the first method is judged by marks that were set beforehand. In these checks alone, a cell with any polar distortion counts as having a 1/ε of 0, since none of the measured crystals is ferroelectric.", "1/ε of titanates and KTaO₃ at room temperature, in r²SCAN+rVV10, PBEsol and the LDA: 5 values are off by a mean 46%, 61% and 32%, or with signs −43%, −61% and −12% (mark 20%). That misses. Scored again afterwards, with each polar cell's own permittivity: 5 values are off by a mean 36%, 42% and 32%, or with signs −33%, −41% and −12%.", "1/ε of rutile, titanates and BaZrO₃ under 50 K, in r²SCAN+rVV10, PBEsol and the LDA: 6 values are off by a mean 32%, 49% and 31%, or with signs −27%, −49% and −2.7% (mark 20%). That misses.", "1/ε between undoped oxides or their axes, in r²SCAN+rVV10, PBEsol and the LDA: 20 changes are off by 23%, 24% and 26% of their mean size (mark 50%); the sign is right in 20, 20 and 20 of 20 (mark 80%). That passes. Scored again afterwards, with each polar cell's own permittivity: 20 changes are off by 24%, 26% and 26% of their mean size; the sign is right in 20, 19 and 20 of 20.", "1/ε with doping or alloying, in rutile, perovskites and MgO, where Al in rutile has only a sign, in r²SCAN+rVV10, PBEsol and the LDA: 7 changes are off by 132%, 122% and 136% of their mean size (mark 50%); the sign is right in 8, 5 and 7 of 10 (mark 80%). That misses. Scored again afterwards, with each polar cell's own permittivity: 7 changes are off by 62%, 72% and 63% of their mean size; the sign is right in 8, 6 and 7 of 10.", "Whether a crystal, alloy or strained film is ferroelectric when cold, in r²SCAN+rVV10, PBEsol and the LDA: it's right in 17, 15 and 17 of 19 (mark 80%). That passes.", "SrTiO₃'s permittivity between ±1 MV/cm at room temperature, from a fit that is probably extrapolated, and which of two directions in rutile a field lowers more, in r²SCAN+rVV10, PBEsol and the LDA: 1 value is off by 39%, 54% and 17%, or with signs 39%, 54% and 17% (mark 30%); the sign is right in 1, 1 and 1 of 1 (mark 100%). That misses.", "Undoped oxides' soft modes at room temperature, in r²SCAN+rVV10, PBEsol and the LDA: 11 values are off by a mean 17%, 27% and 15%, or with signs −14%, −27% and −9% (mark 15%). That misses.", "Undoped oxides' lattice constants at room temperature, in r²SCAN+rVV10, PBEsol and the LDA: 12 values are off by a mean 0.2%, 0.3% and 1.2%, or with signs −0.2%, −0.3% and −1.2% (mark 0.5%). That passes.", "Undoped oxides' optical permittivity, which for the first method is PBEsol's on its structure, in r²SCAN+rVV10, PBEsol and the LDA: 7 values are off by a mean 15%, 16% and 15%, or with signs 15%, 16% and 15% (mark 10%). That misses.", "Undoped oxides' gaps, mostly optical ones, in HSE06, the dielectric-dependent hybrid, r²SCAN+rVV10, PBEsol and the LDA: 18 values are off by a mean 8%, 6%, 29%, 42% and 40%, or with signs −2.6%, 3.0%, −29%, −42% and −40% (mark 10%); 11 changes are off by 38%, 20%, 38%, 48% and 43% of their mean size (mark 50%); the sign is right in 10, 11, 10, 9 and 10 of 11 (mark 80%). That passes.", "A ferroelectric cell's permittivity is that of one frozen domain. So a dopant or strain that makes it more polar can lower it here, and yet raise it at room temperature, by bringing the Curie point nearer. No such permittivity has a check against measurements.", "A finer k-mesh moved a soft mode's force constant by up to 0.1 eV/Å² in rutile, anatase and SrTiO₃, which is about 3% of a permittivity of 100, and 30% of one of 1,000. Equivalent axes can differ by as much. Four cases were repeated whole on finer meshes, which moved their gaps by under 1%.", "In the first 63 repeats in Quantum ESPRESSO, with other potentials, PBEsol's 1/ε differed by a median 3%. Soft crystals differed more: KTaO₃'s permittivity was about 330 here and 2,500 there, and BaO's 109 and 75.", "A doped cell is one arrangement, and not an average over them. So the arrangement, and the cell's shape, can decide the sign of a change, and of a trend with the share.", "The learned potential slightly favours polar forms. Of the first 135 cells that were searched again from another seed, two ended lower, by 1 and 4 meV per formula unit. "], "doubts": ["Some of these results are doubtful; see the notes after them."], "static_permittivity_along_a_b_c": {"r²SCAN+rVV10": [201, 203, 24.7], "LDA": [153, 154, 23.8]}, "mean_static_permittivity": {"r²SCAN+rVV10": 143, "LDA": 110}, "principal_static_permittivities": {"r²SCAN+rVV10": [24.7, 199, 205], "LDA": [23.8, 151, 156]}, "optical_permittivity_along_a_b_c": {"LDA": [5.47, 5.47, 5.05]}, "soft_mode_along_a_b_c_per_cm": {"r²SCAN+rVV10": [85, 85, 106], "LDA": [94, 94, 113]}, "its_share_of_the_ions'_permittivity": {"r²SCAN+rVV10": [0.23, 0.12, 0.2], "LDA": [0.11, 0.16, 0.13]}, "gap_eV": {"r²SCAN+rVV10": 2.41, "LDA": 2.07, "HSE06": 3.56, "dielectric-dependent hybrid": 3.73}, "dielectric-dependent_hybrid's_share_of_exact_exchange": 0.189, "space_group": {"r²SCAN+rVV10": "C2, whose arrangement is itself polar", "PBEsol": "C2, whose arrangement is itself polar", "LDA": "C2, whose arrangement is itself polar"}, "a_b_c_A": {"r²SCAN+rVV10": [3.904, 3.904, 36.58], "LDA": [3.86, 3.86, 36.198]}, "angles_deg": {"r²SCAN+rVV10": [90.0, 90.0, 90.0], "LDA": [90.0, 90.0, 90.0]}, "volume_per_formula_unit_A3": {"r²SCAN+rVV10": 278.73, "LDA": 269.71}, "mean_polar_shift_of_Ti_along_a_b_c_A": {"r²SCAN+rVV10": [0.0, 0.0, 0.003], "LDA": [0.0, 0.0, 0.003]}, "polarisation_of_the_ions'_shifts_by_formal_charges_uC_per_cm2": {"r²SCAN+rVV10": 2.8, "LDA": 3.0}, "mean_angle_at_the_anions_that_join_octahedra_deg": {"r²SCAN+rVV10": 171.4, "LDA": 169.7}, "what_explains_them_in_r²SCAN+rVV10": {"by_element": {"Sr": {"mean_bond_A": 2.727, "shortest_bond_A": 2.554, "coordination": 10.7, "largest_shift_A": 0.12}, "K": {"mean_bond_A": 2.751, "shortest_bond_A": 2.549, "coordination": 8.7, "largest_shift_A": 0.14}, "Ti": {"mean_bond_A": 1.946, "shortest_bond_A": 1.782, "coordination": 5.8, "largest_shift_A": 0.21}, "Ta": {"mean_bond_A": 1.973, "shortest_bond_A": 1.881, "coordination": 5.8, "largest_shift_A": 0.14}, "O": {"largest_shift_A": 0.33}}, "framework's_bonds": {"ideal": 48, "lost": 0, "new": 0}, "valence_edge": {"over_the_mean_potential_at_the_oxygen_cores_eV": 122.15, "elements'_shares": {"O": 0.98}}, "conduction_edge": {"over_the_mean_potential_at_the_oxygen_cores_eV": 124.56, "elements'_shares": {"Ti": 0.94}}}, "changes": {"from": "Ruddlesden–Popper Sr₅Ti₄O₁₃, stress-free", "1000 over the mean static permittivity": {"r²SCAN+rVV10": 4.5, "LDA": 4.3, "methods_agree_on_the_sign": "yes"}, "the permittivity between fields of ±1 MV/cm along the most polarisable axis": {"r²SCAN+rVV10": -49.0, "LDA": -39.0, "methods_agree_on_the_sign": "yes"}, "the gap, in eV": {"r²SCAN+rVV10": 0.16, "LDA": 0.23, "HSE06": 0.18, "dielectric-dependent hybrid": 0.34, "methods_agree_on_the_sign": "yes"}}, "r²SCAN+rVV10_structure": {"cell_A": [[3.904, 3.904, 0.0], [3.904, -3.904, 0.0], [-1.952, -1.952, -18.29]], "fractional_positions": {"Sr": "0.2129 0.5000 0.4259; 0.1086 0.5000 0.2172; 0.0034 0.5000 0.0068; 0.7126 0.0000 0.4252; 0.6086 0.0000 0.2171; 0.3893 0.0000 0.7786; 0.5034 0.0000 0.0068; 0.8893 0.5000 0.7786", "K": "0.2842 0.0000 0.5684; 0.7843 0.5000 0.5685", "Ti": "0.3320 0.5000 0.6640; 0.1635 0.0000 0.3270; 0.0554 0.0000 0.1109; 0.9464 0.0000 0.8929; 0.6638 0.5000 0.3277; 0.5563 0.5000 0.1126", "Ta": "0.4459 0.5000 0.8919; 0.8339 0.0000 0.6677", "O": "0.0888 0.2537 0.6803; 0.0939 0.7514 0.6802; 0.2380 0.2068 0.8939; 0.1538 0.7089 0.8939; 0.2833 0.5000 0.5665; 0.3934 0.5000 0.7868; 0.4174 0.2440 0.3223; 0.5864 0.2486 0.6802; 0.2931 0.2613 0.1081; 0.7402 0.2911 0.8939; 0.2144 0.0000 0.4288; 0.7824 0.0000 0.5649; 0.1071 0.0000 0.2143; 0.8938 0.0000 0.7876; 0.9999 0.0000 0.9998; 0.4051 0.7437 0.3224; 0.5915 0.7463 0.6803; 0.3154 0.7610 0.1081; 0.6559 0.7932 0.8939; 0.9049 0.7560 0.3223; 0.9172 0.2563 0.3224; 0.8150 0.7387 0.1081; 0.7927 0.2390 0.1081; 0.7146 0.5000 0.4292; 0.6074 0.5000 0.2148; 0.5006 0.5000 0.0011"}}, "notes_on_the_results": {"doubts": ["In PBEsol a vibration that carries a dipole is so soft that the static permittivity along b (the most polarisable axis in PBEsol) is uncertain by more than 20%.", "The functionals differ more than twofold on the static permittivity along b (the most polarisable axis in PBEsol).", "In r²SCAN+rVV10, PBEsol and the LDA the cell is polar, so its permittivity may be a frozen ferroelectric's, and far from that at room temperature."]}, "run_times": ["a search with the learned potential PET-MAD (44 atoms): 325 s on 16 vCPUs (Intel Xeon).", "a search with the learned potential PET-MAD (44 atoms): 503 s on 32 vCPUs (Intel Xeon).", "PBEsol relaxation in VASP, 9 runs (44 atoms): 511 to 1,539 s each on 32 vCPUs (AMD EPYC, Intel Xeon).", "PBEsol forces on displaced atoms in VASP, 27 runs (44 atoms): 1,114 to 4,047 s each on 32 vCPUs (AMD EPYC, Intel Xeon).", "r²SCAN+rVV10 relaxation in VASP, 2 runs (44 atoms): 2,530 to 2,863 s each on 32 vCPUs (AMD EPYC).", "PBEsol permittivity and Born charges by perturbation theory in VASP, 2 runs (44 atoms): 4,180 to 5,136 s each on 32 vCPUs (AMD EPYC).", "r²SCAN+rVV10 forces on displaced atoms in VASP, 22 runs (44 atoms): 873 to 3,455 s each on 32 vCPUs (AMD EPYC, Intel Xeon).", "r²SCAN+rVV10 relaxation under constant forces in VASP, 2 runs (44 atoms): 3,004 to 3,364 s each on 32 vCPUs (AMD EPYC).", "r²SCAN+rVV10 levels on a fine mesh in VASP (44 atoms): 1,232 s on 32 vCPUs (AMD EPYC).", "PBEsol relaxation under constant forces in VASP, 3 runs (44 atoms): 920 to 1,985 s each on 32 vCPUs (AMD EPYC, Intel Xeon).", "PBEsol levels on a fine mesh in VASP, 2 runs (44 atoms): 532 to 591 s each on 32 vCPUs (AMD EPYC).", "LDA relaxation in VASP, 2 runs (44 atoms): 718 to 1,249 s each on 32 vCPUs (AMD EPYC).", "LDA forces on displaced atoms in VASP, 9 runs (44 atoms): 827 to 2,522 s each on 32 vCPUs (AMD EPYC, Intel Xeon).", "LDA permittivity and Born charges by perturbation theory in VASP (44 atoms): 12,832 s on 32 vCPUs (Intel Xeon).", "LDA relaxation under constant forces in VASP, 2 runs (44 atoms): 1,401 to 1,886 s each on 32 vCPUs (Intel Xeon).", "LDA levels on a fine mesh in VASP (44 atoms): 673 s on 32 vCPUs (AMD EPYC).", "HSE06 single point in VASP (44 atoms): 8,881 s on 32 vCPUs (AMD EPYC).", "dielectric-dependent hybrid single point in VASP (44 atoms): 5,539 s on 32 vCPUs (AMD EPYC)."]}